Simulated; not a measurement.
{"material": "amorphous SiO₂/largely crystalline HfO₂ with an oxide layer of 75% Ac and 25% Sr", "family": "dipole layers between amorphous silica and largely crystalline hafnia", "design": {"dopant": "Ac", "codopant": "Sr", "share": 25}, "added_cations_1e14_per_cm2": {"Ac": 5.44, "Sr": 1.81}, "method": "Learned potentials made this structure. NEP89 quenched the two films, and PET-MAD relaxed them, and then, with every mass set to 25 u, melted the middle of the stack at 5000 K, held it at 3200 K for 4.5 ps, cooled it to 1400 K in 9 ps and then to 100 K, and relaxed it. r²SCAN at 500 eV (PAW, Γ point, dipole correction) then relaxed it for up to 12 steps, towards 0.12 eV/Å. Atoms tagged 0 stayed where the potentials put them, and those tagged 2 moved as one body. The undoped stacks' and crystalline oxides' values were calculated beforehand in the DFT code, with the same PAW files. A threshold shift is the vacuum step of a blank, which is the same stack with a layer of HfO₂, less this stack's.", "check_against_measurements": "This method missed its check: for six elements, differences between mean shifts were 0.32 V off, where 0.25 was allowed and predicting no change gives 0.44. That supports a large change's direction, and not its size. The other quantities are unchecked. No measured shift was compared for Ac. Measured with Sr alone, in other stacks: the most negative of five caps of unknown dose (Kirsch et al., Applied Physics Letters, 2008), whose shifts were 0.25 to 0.6 V in size (Sivasubramani et al., VLSI Symposium 2007).", "limits": "There is no silicon channel, gate metal or fixed charge, and the layer was put at the interface by hand. The potentials have no explicit long-range electrostatics. PET-MAD's energies favour large dipoles more than r²SCAN's do, so it probably exaggerates differences between layers. The slab's free faces can set its gap. The melt's height is fixed by an assumed volume for each oxide, which the added thickness mostly repeats.", "note": "This is one small glass. Its step scatters from glass to glass by 0.6 to 1.2 V, depending on the layer, so only the mean of many is a prediction. A state's shares are as the DFT code divides it among the atoms, and another division would give other shares.", "zero_of_the_shifts": "The blank only adds HfO₂ to HfO₂, which should shift nothing, yet its vacuum step lies 0.26 ± 0.05 V from that of the stack with no layer, for an unknown cause. So the zero of these shifts is unsure by about that much, and those from the blank were mostly more negative than the measured ones.", "threshold_shift_of_all_cells_V": {"mean": -0.721, "standard_error": 0.079, "cells": 128, "mean_from_the_stack_with_no_layer": -0.456}, "r2SCAN": {"vacuum_step_hafnia_less_silica_eV": -1.759, "slab_gap_eV": 3.884, "highest_filled_state_shares": {"O": 0.95, "Si": 0.04, "Hf": 0.0, "Ac": 0.01, "Sr": 0.0}, "lowest_empty_state_shares": {"O": 0.44, "Si": 0.0, "Hf": 0.54, "Ac": 0.02, "Sr": 0.0}, "threshold_shift_V": 0.298, "largest_force_left_eV_per_angstrom": 0.079, "dopants": {"Ac": {"effective_coordination_number": 5.97, "oxygen_bond_angstrom": 2.533, "share_of_its_oxygens_on_Si": 0.42, "share_of_its_oxygens_on_Hf": 0.74}, "Sr": {"effective_coordination_number": 4.15, "oxygen_bond_angstrom": 2.577, "share_of_its_oxygens_on_Si": 1.0, "share_of_its_oxygens_on_Hf": 0.2}}, "Si_O_Si_bridges": 39, "oxygens_on_one_Si": 18, "O_O_bonds": 0}, "structure_from_the_learned_potentials": {"cell_angstrom": [10.5, 10.5, 30.0], "elements": "O Si O O O O O O O O O O O Si Si Si O O Si Si O O O O Si Si O Si Si O Si O Si O O O O Si O Si Si O O O Si O O O O O Si O O O O O O O Si O Si O Si O O Si Si Si Si O O O Hf O O Hf Hf O O O O O O O O O O O O Hf O O O Hf O Hf O O O O O O Hf O Hf O O Hf Hf Hf O O Hf O O O Hf Hf O O O O Hf O Hf Hf O Hf O Hf O Hf O O Hf Hf O O O Hf O O O Hf O O Ac Ac O O Ac Ac Ac O O O O Sr Ac O O O Sr", "tags": "0110011100010000110011011111000110010011100000101001011000011110001100111112112222211121222111121121222111221121222211221121212211222112221112121111111111111111111", "positions_angstrom": [[9.02, 7.674, 6.242], [8.558, 7.76, 12.25], [5.016, 8.1, 15.112], [6.569, 7.898, 8.852], [5.704, 0.952, 7.894], [5.516, 1.351, 11.964], [8.459, 6.183, 12.418], [2.515, 1.964, 9.397], [7.184, 9.766, 6.305], [5.627, 4.313, 5.676], [6.888, 3.154, 7.561], [1.869, 4.539, 9.772], [9.786, 10.264, 6.202], [10.114, 6.482, 6.581], [3.222, 9.884, 6.523], [6.782, 3.162, 5.933], [8.462, 8.39, 10.735], [6.254, 2.542, 15.429], [4.653, 4.762, 6.942], [9.652, 3.538, 6.217], [5.963, 6.252, 10.676], [10.142, 8.215, 12.682], [3.261, 10.345, 8.075], [6.062, 2.501, 9.91], [8.914, 5.062, 17.291], [5.28, 6.545, 14.755], [1.898, 10.09, 10.463], [1.002, 7.228, 12.596], [9.175, 4.836, 8.839], [6.327, 1.685, 5.442], [5.993, 0.391, 6.37], [6.944, 10.368, 10.13], [4.614, 2.73, 12.26], [0.166, 2.249, 6.076], [3.303, 5.57, 6.518], [0.695, 5.867, 13.461], [5.41, 5.811, 7.908], [2.508, 6.942, 6.935], [4.741, 0.286, 15.184], [4.911, 5.675, 11.732], [7.602, 8.982, 9.498], [2.224, 7.022, 8.527], [3.272, 8.268, 6.442], [9.987, 6.098, 8.173], [8.67, 9.215, 6.733], [1.891, 0.118, 5.901], [7.597, 8.565, 13.262], [4.352, 3.371, 7.779], [8.17, 1.821, 11.496], [10.084, 5.055, 5.77], [0.534, 0.724, 6.605], [9.701, 4.456, 10.267], [1.067, 7.062, 6.223], [0.738, 2.567, 11.376], [4.971, 6.556, 13.118], [8.748, 9.251, 8.355], [8.274, 3.358, 5.361], [9.363, 3.619, 7.8], [5.638, 2.512, 8.367], [5.405, 4.172, 12.2], [6.784, 1.356, 10.862], [4.11, 2.379, 13.746], [2.186, 6.13, 9.973], [4.597, 10.316, 5.802], [0.81, 0.624, 8.234], [6.348, 6.304, 9.108], [2.001, 3.04, 10.485], [4.759, 1.905, 15.135], [2.168, 0.381, 9.124], [7.698, 5.417, 9.103], [3.307, 3.092, 11.454], [1.17, 6.904, 10.991], [9.0, 10.22, 20.491], [8.889, 9.198, 18.739], [0.407, 5.995, 20.686], [1.979, 0.826, 24.206], [1.84, 10.194, 20.502], [3.42, 8.846, 20.779], [3.728, 7.225, 24.638], [3.728, 10.032, 24.579], [7.227, 10.034, 24.586], [7.23, 1.975, 24.637], [3.728, 4.782, 24.584], [7.21, 3.964, 20.882], [8.329, 6.723, 20.122], [3.817, 6.054, 20.783], [8.968, 4.829, 22.63], [1.976, 3.412, 18.831], [8.977, 7.55, 22.823], [8.977, 0.828, 24.209], [5.477, 10.077, 22.625], [5.398, 8.982, 18.934], [6.645, 5.876, 15.303], [4.939, 9.428, 16.826], [0.185, 8.924, 20.972], [1.978, 6.076, 24.211], [4.253, 5.533, 15.571], [0.201, 0.994, 20.406], [8.967, 10.077, 22.624], [0.177, 3.57, 20.987], [7.226, 4.784, 24.592], [5.477, 4.828, 22.629], [5.479, 0.827, 24.21], [5.146, 0.855, 17.796], [5.365, 4.709, 20.355], [4.018, 2.915, 16.213], [3.728, 1.973, 24.636], [0.229, 3.413, 23.111], [5.727, 4.251, 16.506], [3.917, 7.496, 19.292], [1.976, 4.824, 22.628], [5.711, 6.412, 19.116], [3.73, 8.662, 23.108], [1.979, 2.298, 22.819], [5.478, 7.55, 22.825], [1.976, 10.073, 22.623], [0.661, 10.324, 16.908], [9.057, 5.031, 20.649], [0.226, 10.032, 24.576], [0.229, 7.225, 24.636], [3.166, 1.021, 19.758], [2.298, 6.246, 18.793], [0.229, 8.662, 23.106], [5.103, 3.762, 18.437], [7.228, 3.418, 23.113], [0.212, 2.614, 19.206], [7.23, 7.226, 24.639], [3.729, 3.413, 23.11], [9.519, 4.331, 18.704], [3.462, 2.076, 18.029], [0.23, 1.973, 24.635], [8.977, 6.079, 24.214], [5.481, 2.3, 22.824], [9.379, 10.327, 15.84], [7.21, 7.938, 18.952], [5.479, 6.078, 24.214], [8.978, 2.301, 22.822], [0.227, 4.783, 24.582], [10.168, 5.336, 16.321], [2.129, 4.949, 20.452], [3.806, 3.545, 20.953], [1.978, 7.547, 22.821], [7.277, 9.068, 20.85], [7.228, 8.667, 23.11], [2.228, 7.94, 13.396], [7.82, 1.117, 19.644], [0.156, 7.45, 18.851], [9.43, 4.053, 12.362], [3.508, 8.169, 17.369], [2.323, 0.925, 16.861], [8.621, 8.068, 15.389], [5.538, 0.499, 20.362], [7.803, 1.109, 17.126], [3.536, 6.03, 10.945], [8.34, 6.591, 17.579], [10.143, 1.46, 17.701], [7.715, 4.01, 16.98], [4.335, 9.235, 13.06], [1.877, 6.446, 15.592], [6.913, 9.016, 16.929], [0.555, 8.307, 16.351], [1.281, 9.588, 18.669], [10.194, 0.237, 10.992]]}, "structure_after_r2SCAN": {"cell_angstrom": [10.5, 10.5, 30.0], "elements": "O Si O O O O O O O O O O O Si Si Si O O Si Si O O O O Si Si O Si Si O Si O Si O O O O Si O Si Si O O O Si O O O O O Si O O O O O O O Si O Si O Si O O Si Si Si Si O O O Hf O O Hf Hf O O O O O O O O O O O O Hf O O O Hf O Hf O O O O O O Hf O Hf O O Hf Hf Hf O O Hf O O O Hf Hf O O O O Hf O Hf Hf O Hf O Hf O Hf O O Hf Hf O O O Hf O O O Hf O O Ac Ac O O Ac Ac Ac O O O O Sr Ac O O O Sr", "tags": "0110011100010000110011011111000110010011100000101001011000011110001100111112112222211121222111121121222111221121222211221121212211222112221112121111111111111111111", "positions_angstrom": [[9.02, 7.674, 6.242], [8.456, 7.716, 12.19], [4.739, 8.089, 15.017], [6.569, 7.898, 8.852], [5.704, 0.952, 7.894], [5.447, 1.362, 11.935], [8.338, 6.148, 12.41], [2.525, 1.964, 9.327], [7.184, 9.766, 6.305], [5.627, 4.313, 5.676], [6.888, 3.154, 7.561], [1.801, 4.528, 9.665], [9.786, 10.264, 6.202], [10.114, 6.482, 6.581], [3.222, 9.884, 6.523], [6.782, 3.162, 5.933], [8.462, 8.344, 10.678], [5.932, 2.494, 15.319], [4.653, 4.762, 6.942], [9.652, 3.538, 6.217], [5.902, 6.212, 10.646], [10.03, 8.15, 12.656], [3.261, 10.345, 8.075], [6.071, 2.497, 9.903], [8.56, 5.048, 17.17], [5.027, 6.539, 14.674], [1.922, 10.113, 10.483], [0.875, 7.161, 12.539], [9.175, 4.836, 8.839], [6.327, 1.685, 5.442], [5.993, 0.391, 6.37], [6.916, 10.354, 10.117], [4.518, 2.73, 12.195], [0.166, 2.249, 6.076], [3.303, 5.57, 6.518], [0.604, 5.765, 13.343], [5.41, 5.811, 7.908], [2.508, 6.942, 6.935], [4.394, 0.248, 15.079], [4.832, 5.646, 11.689], [7.592, 8.984, 9.487], [2.224, 7.022, 8.527], [3.272, 8.268, 6.442], [9.987, 6.098, 8.173], [8.67, 9.215, 6.733], [1.891, 0.118, 5.901], [7.448, 8.55, 13.124], [4.352, 3.371, 7.779], [8.134, 1.755, 11.518], [10.084, 5.055, 5.77], [0.534, 0.724, 6.605], [9.692, 4.448, 10.263], [1.067, 7.062, 6.223], [0.731, 2.505, 11.285], [4.825, 6.567, 13.037], [8.748, 9.251, 8.355], [8.274, 3.358, 5.361], [9.363, 3.619, 7.8], [5.638, 2.512, 8.367], [5.32, 4.164, 12.226], [6.744, 1.333, 10.872], [3.846, 2.328, 13.605], [2.123, 6.104, 9.937], [4.597, 10.316, 5.802], [0.81, 0.624, 8.234], [6.348, 6.304, 9.108], [1.959, 3.041, 10.39], [4.439, 1.863, 15.023], [2.168, 0.381, 9.124], [7.698, 5.417, 9.103], [3.292, 3.163, 11.306], [1.107, 6.894, 10.936], [8.65, 10.196, 20.365], [8.539, 9.194, 18.62], [0.054, 5.954, 20.569], [1.609, 0.819, 24.086], [1.485, 10.172, 20.366], [3.074, 8.829, 20.681], [3.358, 7.218, 24.517], [3.358, 10.025, 24.458], [6.857, 10.027, 24.466], [6.86, 1.968, 24.516], [3.359, 4.775, 24.463], [6.839, 3.958, 20.782], [7.976, 6.713, 20.024], [3.439, 6.03, 20.665], [8.599, 4.822, 22.51], [1.588, 3.352, 18.722], [8.608, 7.543, 22.702], [8.608, 0.821, 24.088], [5.107, 10.07, 22.504], [5.033, 8.948, 18.818], [6.378, 5.886, 15.267], [4.611, 9.389, 16.714], [-0.174, 8.906, 20.865], [1.609, 6.07, 24.09], [3.987, 5.498, 15.429], [-0.143, 0.968, 20.303], [8.598, 10.07, 22.504], [-0.214, 3.541, 20.883], [6.857, 4.778, 24.471], [5.108, 4.822, 22.509], [5.11, 0.82, 24.09], [4.771, 0.829, 17.686], [5.0, 4.696, 20.225], [3.678, 2.88, 16.078], [3.359, 1.966, 24.516], [-0.14, 3.406, 22.99], [5.41, 4.219, 16.392], [3.565, 7.475, 19.183], [1.606, 4.817, 22.508], [5.354, 6.404, 19.036], [3.361, 8.655, 22.987], [1.61, 2.291, 22.698], [5.109, 7.543, 22.704], [1.606, 10.066, 22.503], [0.313, 10.299, 16.77], [8.686, 5.015, 20.526], [-0.143, 10.025, 24.456], [-0.14, 7.218, 24.516], [2.804, 0.998, 19.63], [1.954, 6.192, 18.656], [-0.141, 8.655, 22.986], [4.738, 3.774, 18.314], [6.859, 3.411, 22.993], [-0.185, 2.587, 19.101], [6.86, 7.219, 24.518], [3.36, 3.406, 22.99], [9.158, 4.323, 18.587], [3.088, 2.042, 17.88], [-0.139, 1.966, 24.515], [8.608, 6.072, 24.093], [5.111, 2.293, 22.704], [9.073, 10.33, 15.688], [6.855, 7.927, 18.834], [5.11, 6.071, 24.094], [8.609, 2.294, 22.702], [-0.142, 4.776, 24.461], [9.811, 5.36, 16.212], [1.761, 4.914, 20.305], [3.446, 3.522, 20.837], [1.609, 7.54, 22.7], [6.92, 9.063, 20.742], [6.858, 8.66, 22.99], [2.056, 7.894, 13.379], [7.504, 1.12, 19.542], [-0.216, 7.419, 18.721], [9.415, 4.018, 12.385], [3.19, 8.095, 17.234], [1.969, 0.912, 16.708], [8.317, 7.997, 15.291], [5.176, 0.483, 20.228], [7.476, 1.064, 16.981], [3.467, 5.989, 10.891], [7.965, 6.554, 17.504], [9.811, 1.423, 17.603], [7.396, 3.963, 16.838], [4.042, 9.214, 12.918], [1.643, 6.459, 15.565], [6.58, 9.004, 16.842], [0.234, 8.3, 16.257], [0.952, 9.566, 18.55], [10.152, 0.224, 10.962]]}, "run_times": ["melt and quench of 2 cells with the learned potential PET-MAD, 64 runs (163 atoms): 2,123 to 6,211 s each on 4 vCPUs (AMD EPYC, Intel Xeon).", "r²SCAN relaxation, 128 runs (163 atoms): 343 to 2,501 s each on 16 vCPUs (AMD EPYC, Intel Xeon).", "HSE06 single point, 4 runs (163 atoms): 776 to 2,224 s each on 16 vCPUs (AMD EPYC, Intel Xeon)."]}